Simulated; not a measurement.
{"formula": "Gd3ScO6", "space_group": "Cmc2_1", "property": "altermagnetism and spin splitting", "method": {"name": "r²SCAN", "program": "dft", "known_error": "Its classing of a given order agreed with a second analysis for all 137 antiferromagnets in our tests, and r²SCAN overstated the largest splitting by 40% in the one metal that we set against photoemission (Yang et al., arXiv:2405.12575)."}, "notes": ["These values belong to the calculated collinear order, which may well not be the real one, and another order would have others.", "A mean splitting is over a k-mesh with points where symmetry allows no splitting, which in our tests made it typically 5% too low, and can hide most of a small one.", "The remaining notes are on the crystal's structure and ground state.", "The gap in r²SCAN is typically 20 to 30% too narrow, by our tests.", "r²SCAN can choose the wrong magnetic order, or give one to a crystal that really has none."], "caution": "Some of these results are doubtful; see the notes after them.", "structure": {"cell": {"a": 9.063, "b": 11.091, "c": 5.597}, "sites": [["Gd", "4a", 0, 0.1033, 0], ["Gd", "8b", 0.1993, 0.3877, 0.0514], ["Sc", "4a", 0, 0.3392, 0.5671], ["O", "4a", 0, 0.2777, 0.2264], ["O", "4a", 0, 0.4827, 0.8234], ["O", "8b", 0.1548, 0.25, 0.7412], ["O", "8b", 0.1599, 0.0135, 0.2743]], "relaxed_in": "r²SCAN", "starting_structure": "a calculated one from the Open Quantum Materials Database"}, "values": {"is_altermagnet": true, "largest_spin_moment_within_a_sphere_μB": 6.86, "wave_type": "d", "mean_splitting_in_the_top_1_eV_of_filled_states_eV": 0.018, "mean_splitting_in_the_bottom_1_eV_of_empty_states_eV": 0.01, "largest_splitting_in_those_filled_states_eV": 0.108, "is_clearly_below_other_sorts_of_order": false, "best_other_order_less_best_altermagnet_meV_per_magnetic_atom": -0.1}, "ground_state": {"method": "r²SCAN", "program": "dft", "energy_above_hull_meV_per_atom": 58, "magnetic_order": "antiferromagnetic", "kind_of_order_is_decided_in_this_method": false}, "notes_on_the_results": {"notes": ["In the calculated order, spins are opposed in all of the Gd1–Gd1 pairs at 3.62 Å and in all of the Gd1–Gd2 pairs at 3.64 Å. An element's sites are numbered as they come in the structure. The real crystal's pattern can be another.", "It is an altermagnet, of d-wave type. No translation or inversion takes one spin's atoms to the other's, but a twofold screw rotation does. So the two spins' bands are split, with a sign that changes across two surfaces through Γ. Of the orders that were searched, the best that isn't an altermagnet lies within 0.5 meV per Gd of it, which is too close to rank. An order that alternates from cell to cell is no altermagnet. For each of the 5 distinct ways to double the cell, the one that is most like this order was also run, with no atom moved from this order's own relaxed structure. The lowest of those, which alternates across the (110) planes, lies within 0.5 meV per Gd of it, which is too close to rank. The energy that is given for the best other order counts the lowest of the doubled cells too.", "The splittings leave out spin–orbit coupling, and are between each band and the same band of the other spin at its k-point. The largest splitting found in the top 1 eV of the filled states is 0.11 eV, between −0.90 and −0.79 eV from the valence top, at a point near k = (0.25, 0.67, 0.25). Bands are paired in order of energy, which understates a splitting where they cross. Here k is in the reciprocal axes of the conventional cell.", "The remaining notes are on the crystal's structure and ground state.", "The crystal lies 58 meV per atom above another structure of this formula, one built by analogy with a form of Ho₃ScO₆, in space group R-3.", "The magnetic order is undecided, since the lowest states are too close to rank with confidence.", "The gap depends on the order: in r²SCAN and on the same k-points, another state, with a net moment of 7.0 μB per formula unit, has a gap that is 0.08 eV narrower."]}, "run_times": {"this_property": ["r²SCAN single point, 6 runs (spin-polarised): from 21 s (20 atoms, 64 k-points) to 63 s (40 atoms, 32 k-points) on 16 vCPUs (AMD EPYC), summing to 5.0 min."]}}